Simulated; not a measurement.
{"formula": "Tl5AcS4", "space_group": "C2/m", "property": "relaxed structure and formation energy", "method": {"name": "r²SCAN+rVV10", "program": "our DFT code", "known_error": "On compounds with a large volume per atom in our tests, it missed measured formation enthalpies by 0.06 eV per atom and volumes by 1.7% on average."}, "notes": ["A learned potential took the relaxation's first steps, and DFT finished it. No distortion of lower symmetry was looked for, except any that an order of spins or orbitals brings, so the crystal may be unstable against one.", "The values with spin–orbit coupling rest on a further run, with no atom moved. All the others leave it out. In our tests on six compounds, our DFT code and VASP differed by 0.01 eV per atom on average in the coupling's effect on the formation energy.", "The hull is built from a list of measured and predicted phases of these elements, in the same method. Most of those were relaxed by a learned potential and then loosely by DFT, which in a few left the potential's cell as it was.", "Without spin–orbit coupling, which lowers free atoms of Tl, Pb, Bi and Po, the cohesive energy is too high.", "A label such as Tl1 counts that element's sites, in the structure's order.", "The formation energy is relative to hcp Tl, fcc Ac and orthorhombic S₈.", "Our list of phases has no other structure of this formula, so none was compared.", "Actinium has no stable isotope, so this crystal is radioactive.", "Without spin–orbit coupling, a narrow gap in r²SCAN+rVV10 of a compound of Sb, Te, Hg or Tl can be too wide as well as too narrow.", "With spin–orbit coupling a gap in r²SCAN+rVV10 is usually too narrow, so it needn't be nearer the real one than the gap without."], "values": {"formation_energy_eV_per_atom": -0.922, "energy_above_hull_meV_per_atom": 35, "cohesive_energy_eV_per_atom": 3.71, "band_gap_eV": 0.81, "gap_is_direct": false, "least_direct_gap_eV": 1.63, "density_g_per_cm3": 7.62, "volume_Å3_per_atom": 30.01, "magnetic_order": "none", "formation_energy_with_spin_orbit_eV_per_atom": -0.862, "band_gap_with_spin_orbit_eV": 0.69, "least_direct_gap_with_spin_orbit_eV": 1.4, "dimensions_of_bonding": 3, "is_polar": false, "nearest_neighbours_Å": {"Tl–S": 2.82, "Ac–S": 2.96}, "neighbours": {"Tl1": "4 S at 3.22 Å and 4 Tl at 3.57 Å", "Tl2": "3 S (1 at 2.82 and 2 at 2.99 Å) and 4 Tl (2 at 3.57 and 2 at 3.74 Å)", "Tl3": "4 S (2 at 2.93, 1 at 3.01 and 1 at 3.50 Å) and 4 Tl (2 at 3.57 and 2 at 3.74 Å) [1 more S at 3.90 Å]", "Ac": "6 S (2 at 2.96 and 4 at 2.98 Å) [AcS₆ octahedron, angles 87 to 93°]", "S1": "5 Tl (2 at 2.93, 2 at 2.99 and 1 at 3.01 Å) and 1 Ac at 2.96 Å", "S2": "4 Tl (1 at 2.82, 2 at 3.22 and 1 at 3.50 Å) and 2 Ac at 2.98 Å"}, "lowest_mixture_of_other_formulas": [{"formula": "Tl2S", "space_group": "P3", "share_of_atoms": 0.72, "formation_energy_eV_per_atom": -0.418, "structure_is_from": "the Materials Project"}, {"formula": "TlAc5S8", "space_group": "I-4", "share_of_atoms": 0.28, "formation_energy_eV_per_atom": -2.343, "structure_is_by_analogy": true}], "energy_above_that_mixture_meV_per_atom": 35}, "structure": {"cell": {"a": 18.446, "b": 4.327, "c": 8.291, "beta": 114.91}, "sites": [["Tl", "2a", 0, 0, 0], ["Tl", "4i", 0.2942, 0, 0.1878], ["Tl", "4i", 0.3467, 0, 0.7103], ["Ac", "2c", 0, 0, 0.5], ["S", "4i", 0.1669, 0, 0.5399], ["S", "4i", 0.4537, 0, 0.2282]], "relaxed_in": "r²SCAN+rVV10", "before_relaxation": {"source": "a calculated one from the Alexandria database", "space_group": "C2/m", "cell": {"a": 18.941, "b": 4.343, "c": 8.556, "beta": 111.47}, "sites": [["Tl", "2a", 0, 0, 0], ["Tl", "4i", 0.3086, 0, 0.1911], ["Tl", "4i", 0.3418, 0, 0.6901], ["Ac", "2c", 0, 0, 0.5], ["S", "4i", 0.1642, 0, 0.5491], ["S", "4i", 0.4669, 0, 0.244]]}}, "notes_on_the_results": {"notes": ["Through its 4 S, Tl1 shares edges with 2 Tl and 2 Ac, and corners with 8 Tl (Tl–S–Tl 64 to 117°) and 4 Ac. Through its 3 S, Tl2 shares edges with 1 Tl and 2 Ac, and corners with 9 Tl (Tl–S–Tl 77 to 179°). Through its 4 S, Tl3 shares edges with 3 Tl and 2 Ac, and corners with 9 Tl (Tl–S–Tl 64 to 179°) and 1 Ac. Through its 6 S, Ac shares edges with 10 Tl and 2 Ac, and corners with 6 Tl.", "No moments survive from a start with parallel spins.", "The band gap is indirect, from the zone-boundary point k = (1, 0, −0.5) to a point near k = (0.69, 0.42, −0.2). The least direct gap lies at the zone-boundary point k = (1, 0, −0.5). Here k is in the reciprocal axes of the conventional cell."]}, "run_times": {"relaxation_and_ground_state": ["The learned potential PET-MAD, first guess at the structure, which DFT may not use (10 atoms): 9 s on 4 vCPUs (AMD EPYC).", "Our DFT code, r²SCAN+rVV10 single point, 2 runs (10 atoms): 36 s (48 k-points) and 71 s (36 k-points, spin-polarised) on 4 vCPUs (Intel Xeon).", "Our DFT code, r²SCAN+rVV10 relaxation, 3 runs (10 atoms): from 20 s (36 k-points, 2 steps) to 2.5 min (36 k-points, 14 steps) on 16 vCPUs (Intel Xeon), summing to 3.3 min.", "Our DFT code, r²SCAN+rVV10 single point with band energies, 2 runs (10 atoms, 80 k-points): 19 s (bands at 42 k-points) and 24 s (bands at 131 k-points) on 16 vCPUs (Intel Xeon).", "Our DFT code, r²SCAN+rVV10 single point with band energies (10 atoms, 80 k-points, bands at 10 k-points): 39 s on 4 vCPUs (Intel Xeon).", "Our DFT code, r²SCAN+rVV10+SOC single point with band energies, 2 runs (10 atoms, 48 k-points): 24 s (bands at 13 k-points) and 6.0 min (with a search for the band edges over many further k-points) on 16 vCPUs.", "Together these used 2.9 vCPU-hours."]}}